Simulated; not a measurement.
{"material": "I4/mcm Ni₂B(110) on P4/mmm MnPd(110)", "family": "joints between two conductors", "design": {"substrate": "MnPd", "film": "Ni2B", "fit": 1}, "method": "One abrupt interface between two stoichiometric slabs in vacuum, at 0 K, with the film strained to the substrate. Indices are on the axes of each space group's standard setting. Each crystal was relaxed beforehand in r²SCAN+rVV10 in VASP. The learned potential PET-MAD ranked its faces and endings, and with D3 chose the arrangement, and but for magnetic metals and some other magnets set the film's thinning and inner displacements and each slab's far face, which DFT holds as they are. r²SCAN+rVV10 in our DFT code (PAW, 480 eV, dipole correction) relaxed up to 6 Å on each side of the interface, and the same atoms of each slab alone, for up to three pairs of endings. The values are those of the pair with the highest work of separation less the cost of its two cuts, which is the potential's less what the bare slabs gain in DFT.", "check_against_measurements": {"summary": "The works were compared with published values for 30 pairs. The 6 pairs of solid elements, whose values rest on estimated surface energies, were 0.27 J/m² off (root mean square), but the 24 of a metal on a carbide, nitride or boride, mostly measured as liquid drops and then raised by 28% (the median by which the solid metals' calculated surface energies exceed their liquids' measured surface tensions), were 1.3 J/m² too high on average, and their differences hardly beat predicting none (1.15 against 1.26 J/m²). The work functions of 41 faces, nearly all of elements, were 0.31 eV off, and 0.11 eV too low on average. Works between other compounds, and the distance, are unchecked. About a fifth of the library was added after this comparison: most of its magnets, ordered alloys and semimetals, every crystal of over 24 atoms, and those with Pr, Nd or a noble gas.", "properties": {"work of separation": {"bar": "missed, with an error in a change of 1.18 J/m², against a bar of 0.45 and 1.44 for predicting no change", "least_change_taken_as_resolved": "1.45 J/m²"}, "contact potential": {"bar": "missed, with an error in a change of 0.41 eV, against a bar of 0.30 and 0.82 for predicting no change", "least_change_taken_as_resolved": "0.45 eV"}}}, "warnings": ["r²SCAN often makes a magnetic metal's moments too large, as it may MnPd's.", "Nothing tests how far the two crystals would react in time, or whether this interface could be grown. Other faces, endings or oxygen contents can give very different values."], "caution": "Some of these results are doubtful; see the notes after them.", "substrate": {"formula": "MnPd", "space_group": "P4/mmm", "lattice_lengths_A": [2.842, 2.842, 3.6], "face": "(110)", "cells_in_the_ending": 1, "outer_planes_before_relaxing": "MnPd, MnPd at 2.0 Å", "on_the_relaxed_bare_face": "each element's outermost atom lies at a depth of 0.0 Å for Mn and 0.1 Å for Pd", "bare_work_function_eV": 4.22}, "film": {"formula": "Ni2B", "space_group": "I4/mcm", "lattice_lengths_A": [4.922, 4.922, 4.195], "face": "(110)", "cells_in_the_ending": 1, "outer_planes_before_relaxing": "Ni, B₂ at 0.6 Å, Ni at 1.1 Å, Ni₂ at 2.3 Å", "on_the_relaxed_bare_face": "each element's outermost atom lies at a depth of 0.0 Å for Ni and 0.3 Å for B", "note": "The lattice lengths are the unstrained crystal's, and the bare levels the strained film's.", "bare_work_function_eV": 5.15}, "fit": "2 cells of Ni₂B(110) on 2 of MnPd(110), with [1-1-1] along [1-10], in 28.9 Å² and 72 atoms; the film is strained by +1.5% and −2.4% in the plane and +0.6% along its normal", "values": {"work_of_separation_J_per_m2": 3.63, "shortest_distance_across_A": 2.29, "contact_potential_eV": 0.93}, "standard_errors": {"work_of_separation_J_per_m2": 0.01, "contact_potential_eV": 0.19, "shortest_distance_across_A": 0.03}, "definitions": {"work_of_separation_J_per_m2": "The energy to part the interface into two relaxed slabs, with the film still strained.", "shortest_distance_across_A": "The shortest distance between an atom of the substrate and one of the film.", "contact_potential_eV": "The film's work function less the substrate's, on the bare faces that join.", "standard_errors": "Rough allowances for tied endings, a field in a slab, charge in r²SCAN's bands or a semimetal's gap on the k-mesh. They aren't statistical, and leave out the method's own error."}, "search": ["the learned potential PET-MAD, with D3's dispersion, relaxed 32 placings of 2 pairs of endings, and has a work of separation of 4.73 J/m² for this one", "MnPd ends, before relaxing and in one cell of its face, in MnPd, MnPd at 2.0 Å", "Ni₂B ends, before relaxing and in one cell of its face, in Ni, B₂ at 0.6 Å, Ni at 1.1 Å, Ni₂ at 2.3 Å", "MnPd's (110) is (100) on the fcc-like axes that are often used for it", "the potential has no spin, and was given V in place of Mn", "in the search, magnetic MnPd kept its bulk's structure throughout"], "other_endings": ["in the same DFT with Ni₂B ending in Ni₂, Ni at 1.2 Å, B₂ at 1.7 Å, Ni at 2.3 Å, which ranks 0.04 J/m² behind: contact potential +0.55 eV and work of separation 3.60 J/m², with a bare work function of 4.77 eV for Ni₂B and Ni–Mn nearest across (its joined cell's furthest atom, of Ni, moved 0.19 Å)", "another pair of endings ties with the first, in this ranking or in the potential's alone, so its values could have come first"], "bonding": "shortest distance across 2.29 Å (B–Pd, the film's atom first); contacts within 1.17 times their covalent radii and 0.7 Å of both atoms' shortest: B–Pd 3.5 per nm² at 2.29 Å, B–Mn 6.9 per nm² at 2.30 Å, Ni–Pd 24.2 per nm² at 2.54–2.89 Å, Ni–Mn 20.7 per nm² at 2.62–2.74 Å", "magnetism": ["bulk MnPd is antiferromagnetic, with 4.1 µB on Mn, which came lowest from 6 collinear starts in VASP's r²SCAN before it was relaxed, by 89 meV for each magnetic atom; longer and non-collinear orders weren't tried, and the real crystal's may differ", "in our DFT code's spheres, which differ from VASP's, its magnetic atoms nearest the interface have 3.8 µB on Mn, against 4.3 µB on Mn at the bare face; inside the slab they have 4.1 µB on Mn", "MnPd's cells are counted as magnetic ones, and its slab's moments needn't cancel", "with spins started as in the bulk, the joined cell has −0.3 µB, and its parts 0.0"], "moments_of_the_structures_atoms_bohr_magnetons": [-0.07, -4.31, 4.11, -0.02, -0.0, -4.09, 4.07, -0.0, 0.03, -4.02, 3.84, 0.06, -0.07, -4.31, 4.11, -0.02, 0.0, -4.09, 4.06, -0.01, -0.0, -4.02, 3.84, 0.08, -0.0, -0.0, 0.0, 0.0, 0.0, 0.0, -0.0, 0.0, 0.0, 0.0, -0.0, 0.0, 0.0, -0.0, 0.0, 0.0, -0.0, -0.0, -0.01, 0.0, 0.08, -0.01, -0.02, 0.2, -0.0, 0.0, -0.0, 0.0, 0.0, -0.0, -0.0, -0.0, 0.0, -0.0, -0.0, -0.0, 0.0, 0.01, -0.01, -0.0, -0.0, -0.02, -0.0, -0.04, -0.02, 0.0, -0.02, 0.19], "structure": {"cell_A": [[0.0, 4.019, 0.0], [-7.199, 0.0, 0.0], [0.0, 0.0, 38.4]], "symbols": "Pd Mn Mn Pd Pd Mn Mn Pd Pd Mn Mn Pd Pd Mn Mn Pd Pd Mn Mn Pd Pd Mn Mn Pd Ni Ni Ni B B Ni Ni Ni Ni B B Ni Ni Ni Ni B B Ni Ni Ni Ni B B Ni Ni Ni Ni B B Ni Ni Ni Ni B B Ni Ni Ni Ni B B Ni Ni Ni Ni B B Ni", "substrate_atoms": 24, "positions_from_the_learned_potential_A": [[-1.8, 0.0, 7.06], [-3.6, 2.01, 7.06], [-3.6, 0.0, 9.07], [-1.8, 2.01, 9.07], [-1.8, 0.0, 11.08], [-3.6, 2.01, 11.08], [-3.6, 0.0, 13.09], [-1.8, 2.01, 13.09], [-1.8, 0.0, 15.1], [-3.6, 2.01, 15.1], [-3.6, 0.0, 17.11], [-1.8, 2.01, 17.11], [-5.4, 0.0, 7.06], [0.0, 2.01, 7.06], [0.0, 0.0, 9.07], [-5.4, 2.01, 9.07], [-5.4, 0.0, 11.08], [0.0, 2.01, 11.08], [0.0, 0.0, 13.09], [-5.4, 2.01, 13.09], [-5.4, 0.0, 15.1], [0.0, 2.01, 15.1], [0.0, 0.0, 17.11], [-5.4, 2.01, 17.11], [-1.19, 0.08, 31.34], [-2.42, 2.09, 31.34], [-3.6, 0.08, 30.41], [-3.6, 2.09, 29.73], [-1.8, 3.09, 29.74], [-1.8, 1.09, 29.13], [-2.99, 3.1, 27.99], [-4.21, 1.08, 27.99], [-1.81, 1.08, 26.82], [-1.8, 3.09, 26.23], [-3.6, 2.09, 26.25], [-3.61, 0.08, 25.66], [-1.19, 0.08, 24.49], [-2.42, 2.09, 24.49], [-3.57, 0.09, 23.32], [-3.6, 2.09, 22.76], [-1.8, 3.13, 22.76], [-1.81, 1.1, 21.98], [-2.99, 3.06, 21.04], [-4.25, 1.05, 21.05], [-1.8, 0.01, 19.0], [-1.79, 1.8, 20.02], [-3.79, 4.0, 19.35], [-3.47, 1.94, 18.88], [-4.79, 2.09, 31.34], [-6.01, 0.08, 31.34], [-0.0, 2.09, 30.41], [-0.01, 0.08, 29.73], [-5.4, 1.08, 29.74], [-5.4, 3.09, 29.13], [-6.59, 1.09, 27.99], [-0.61, 3.09, 27.99], [-5.41, 3.09, 26.82], [-5.4, 1.08, 26.23], [-0.0, 0.08, 26.25], [-0.01, 2.09, 25.66], [-4.79, 2.09, 24.49], [-6.02, 0.08, 24.49], [-0.04, 2.07, 23.33], [-0.03, 0.07, 22.75], [-5.41, 1.06, 22.78], [-5.4, 3.06, 22.19], [-6.58, 1.06, 21.06], [-0.59, 3.07, 21.03], [-5.4, 3.03, 19.78], [-5.4, 1.0, 19.15], [-7.01, 4.01, 19.36], [-0.13, 1.95, 18.87]], "relaxed_positions_A": [[-1.8, 0.0, 7.06], [-3.6, 2.01, 7.06], [-3.6, 0.0, 9.07], [-1.8, 2.01, 9.07], [-1.8, 0.0, 11.08], [-3.6, 2.01, 11.08], [-3.6, -0.01, 13.09], [-1.8, 2.0, 13.07], [-1.8, -0.01, 15.03], [-3.62, 2.0, 15.08], [-3.6, -0.02, 17.1], [-1.8, 1.99, 16.95], [-5.4, 0.0, 7.06], [0.0, 2.01, 7.06], [0.0, 0.0, 9.07], [-5.4, 2.01, 9.07], [-5.4, 0.0, 11.08], [0.0, 2.01, 11.08], [0.0, -0.0, 13.09], [-5.4, 2.01, 13.06], [-5.4, -0.0, 15.08], [0.03, 2.0, 15.09], [0.01, -0.02, 17.11], [-5.39, 1.99, 17.12], [-1.2, 0.08, 31.38], [-2.42, 2.09, 31.38], [-3.61, 0.08, 30.45], [-3.61, 2.09, 29.77], [-1.81, 3.09, 29.77], [-1.81, 1.08, 29.16], [-3.0, 3.1, 28.03], [-4.22, 1.08, 28.03], [-1.81, 1.08, 26.86], [-1.81, 3.09, 26.27], [-3.61, 2.09, 26.29], [-3.61, 0.08, 25.7], [-1.19, 0.08, 24.53], [-2.42, 2.09, 24.53], [-3.57, 0.1, 23.35], [-3.6, 2.1, 22.79], [-1.8, 3.12, 22.79], [-1.81, 1.1, 22.01], [-2.99, 3.07, 21.08], [-4.25, 1.07, 21.09], [-1.81, -0.03, 19.01], [-1.79, 1.81, 20.05], [-3.8, 4.02, 19.39], [-3.42, 1.95, 18.91], [-4.8, 2.09, 31.38], [-6.02, 0.08, 31.38], [-0.01, 2.09, 30.45], [-0.01, 0.08, 29.77], [-5.41, 1.08, 29.77], [-5.41, 3.09, 29.16], [-6.6, 1.09, 28.03], [-0.62, 3.09, 28.03], [-5.41, 3.09, 26.86], [-5.41, 1.08, 26.27], [-0.01, 0.08, 26.29], [-0.01, 2.09, 25.7], [-4.79, 2.09, 24.53], [-6.02, 0.08, 24.53], [-0.05, 2.07, 23.36], [-0.02, 0.07, 22.79], [-5.41, 1.07, 22.82], [-5.4, 3.08, 22.21], [-6.57, 1.07, 21.09], [-0.59, 3.09, 21.06], [-5.4, 3.01, 19.78], [-5.4, 1.02, 19.2], [-7.01, 4.03, 19.4], [-0.18, 1.95, 18.9]], "largest_force_eV_per_A": 0.041}, "notes_on_the_results": {"warnings": ["The joined cell has rearranged, moving an atom of Ni in Ni₂B by 2.2 Å, and another search could end elsewhere.", "Alone, the slab of Ni₂B has rearranged, moving an atom of B by 2.0 Å, much as in the joined cell. Its bare levels are that slab's, and the work is measured against it."]}, "run_times": ["structure search with the learned potential PET-MAD and D3 (72 atoms): 142 s on 16 vCPUs (Intel Xeon).", "r²SCAN+rVV10 relaxation of a slab in our DFT code, 5 runs (24 to 72 atoms): 67 to 641 s each on 16 vCPUs (AMD EPYC, Intel Xeon).", "r²SCAN+rVV10 single point of a slab in our DFT code, 5 runs (24 to 72 atoms): 37 to 516 s each on 16 vCPUs (AMD EPYC)."]}